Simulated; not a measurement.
{"formula": "Y2Fe2Ni15", "space_group": "R-3m", "property": "electric field gradients and quadrupole couplings", "method": {"name": "r²SCAN", "program": "our DFT code", "known_error": "In our tests on 74 crystals, none a known magnet or with a U, 83 quadrupole couplings lay typically 10% from the measured ones, but small ones can be far off, and in four salts with nearly degenerate d orbitals Fe's Mössbauer splittings were mostly 1.6 to 3 times too large."}, "notes": ["The gradients are for atoms at rest. Vzz is the tensor's principal value of largest size. A coupling is the size of eQVzz/h, for the isotope's tabulated quadrupole moment Q (Stone, IAEA, INDC(NDS)-0833, 2021). A site's number counts its element's sites in the structure's order.", "The gradients are those of the magnetic state, whose order, uneven filling of the orbitals or slight distortion can give a site a gradient or an asymmetry that the structure's symmetry forbids. Where it makes a site's atoms differ, the largest is given. An NQR line leaves out the hyperfine field of that order, which would split it.", "The remaining notes are on the crystal's structure and ground state.", "r²SCAN puts the magnetic metals Cr, Fe and Co too low in energy beside many of their compounds, so one that has been made can seem unstable, most of all where that element is among its competing phases.", "r²SCAN can give a metal moments that are too large, or that the real one lacks, and can choose the wrong order."], "caution": "Some of these results are doubtful; see the notes after them.", "values": {"sites": {"Y": {"Vzz_1e21_V_per_m2": 4.14, "asymmetry": 0.0}, "Fe": {"Vzz_1e21_V_per_m2": -0.8, "asymmetry": 0.0}, "Ni1": {"Vzz_1e21_V_per_m2": -0.99, "asymmetry": 0.94, "Vzz_axis": "at right angles to c", "isotope": "61Ni", "quadrupole_coupling_size_MHz": 3.88, "highest_NQR_line_MHz": 2.21}, "Ni2": {"Vzz_1e21_V_per_m2": -0.54, "asymmetry": 0.62, "Vzz_axis": "at right angles to c", "isotope": "61Ni", "quadrupole_coupling_size_MHz": 2.12, "highest_NQR_line_MHz": 1.12}, "Ni3": {"Vzz_1e21_V_per_m2": -2.21, "asymmetry": 0.21, "Vzz_axis": "at right angles to c", "isotope": "61Ni", "quadrupole_coupling_size_MHz": 8.66, "highest_NQR_line_MHz": 4.36}}}, "structure": {"cell": {"a": 8.232, "c": 12.042}, "sites": [["Y", "6c", 0, 0, 0.3437], ["Fe", "6c", 0, 0, 0.0946], ["Ni", "9d", 0.5, 0, 0.5], ["Ni", "18f", 0.2961, 0, 0], ["Ni", "18h", 0.1654, 0.8346, 0.1768]], "relaxed_in": "r²SCAN", "starting_structure": "a calculated one from the Alexandria database"}, "ground_state": {"method": "r²SCAN", "program": "our DFT code", "energy_above_hull_meV_per_atom": 40, "magnetic_order": "ferromagnetic"}, "notes_on_the_results": {"notes": ["At Ni2, a coarser mesh of k-points changes the gradient by 8%.", "By Löwdin's projections, Ni1's d orbitals hold 8.83 electrons, and dxy + dx²−y² − (dxz + dyz)/2 − dz² is +0.05, with z along the axis of Vzz; Ni2's d orbitals hold 8.84 electrons, and dxy + dx²−y² − (dxz + dyz)/2 − dz² is −0.08, with z along the axis of Vzz; Ni3's d orbitals hold 8.84 electrons, and dxy + dx²−y² − (dxz + dyz)/2 − dz² is +0.07, with z along the axis of Vzz. These counts move charge from anions to cations, so they compare only between sites with like neighbours, and to about 0.03 electron. A positive imbalance makes Vzz more positive, but uneven p orbitals, which aren't counted, often outweigh it.", "The gradient at Ni1, Ni2 and Ni3 is less sure than the known error says. In our repeats of gradients over 0.3 × 10²¹ V/m² that passed our other checks, our DFT code's and VASP's sizes differed by over a quarter at 17 of 48 sites of Ni and 12 of 44 of Ir, against 4% of all others.", "At Y and Fe, a coarser mesh of k-points may change the gradient by up to a quarter, or by 0.04 × 10²¹ V/m² where it is small.", "Where the asymmetry is near 1, Vzz's sign and axis say little."]}, "run_times": {"this_property": ["Our DFT code, r²SCAN single point with electric field gradients, 2 runs (19 atoms, spin-polarised): 72 s (400 k-points) and 95 s (832 k-points) on 16 vCPUs (AMD EPYC).", "Our DFT code, r²SCAN single point (19 atoms, 400 k-points, spin-polarised): 68 s on 16 vCPUs (AMD EPYC).", "Together these used 63 vCPU-minutes."]}}